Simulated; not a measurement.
{"material": "Im-3m Ta(110) on P4/mbm V₃B₂(201)", "family": "joints between two conductors", "design": {"substrate": "V3B2", "film": "Ta", "fit": 1}, "method": "One abrupt interface between two stoichiometric slabs in vacuum, at 0 K, with the film strained to the substrate. Indices are on the axes of each space group's standard setting. Each crystal was relaxed beforehand in r²SCAN+rVV10 in VASP. The learned potential PET-MAD ranked its faces and endings, and with D3 chose the arrangement, and but for magnetic metals and some other magnets set the film's thinning and inner displacements and each slab's far face, which DFT holds as they are. r²SCAN+rVV10 in our DFT code (PAW, 480 eV, dipole correction) relaxed up to 6 Å on each side of the interface, and the same atoms of each slab alone, for up to three pairs of endings. The values are those of the pair with the highest work of separation less the cost of its two cuts, which is the potential's less what the bare slabs gain in DFT.", "check_against_measurements": {"summary": "The works were compared with published values for 30 pairs. The 6 pairs of solid elements, whose values rest on estimated surface energies, were 0.27 J/m² off (root mean square), but the 24 of a metal on a carbide, nitride or boride, mostly measured as liquid drops and then raised by 28% (the median by which the solid metals' calculated surface energies exceed their liquids' measured surface tensions), were 1.3 J/m² too high on average, and their differences hardly beat predicting none (1.15 against 1.26 J/m²). The work functions of 41 faces, nearly all of elements, were 0.31 eV off, and 0.11 eV too low on average. Works between other compounds, and the distance, are unchecked. About a fifth of the library was added after this comparison: most of its magnets, ordered alloys and semimetals, every crystal of over 24 atoms, and those with Pr, Nd or a noble gas.", "properties": {"work of separation": {"bar": "missed, with an error in a change of 1.18 J/m², against a bar of 0.45 and 1.44 for predicting no change", "least_change_taken_as_resolved": "1.45 J/m²"}, "contact potential": {"bar": "missed, with an error in a change of 0.41 eV, against a bar of 0.30 and 0.82 for predicting no change", "least_change_taken_as_resolved": "0.45 eV"}}}, "warnings": ["Nothing tests how far the two crystals would react in time, or whether this interface could be grown. Other faces, endings or oxygen contents can give very different values."], "substrate": {"formula": "V3B2", "space_group": "P4/mbm", "lattice_lengths_A": [5.698, 5.698, 3.003], "face": "(201)", "cells_in_the_ending": 1, "outer_planes_before_relaxing": "V₂B₂, V₄ at 0.6 Å, B₂ at 0.9 Å, V₂B₂ at 2.1 Å", "on_the_relaxed_bare_face": "each element's outermost atom lies at a depth of 0.0 Å for B and 0.2 Å for V", "bare_work_function_eV": 4.6}, "film": {"formula": "Ta", "space_group": "Im-3m", "lattice_lengths_A": [3.294, 3.294, 3.294], "face": "(110)", "cells_in_the_ending": 1, "outer_planes_before_relaxing": "Ta, Ta at 2.3 Å", "note": "The lattice lengths are the unstrained crystal's, and the bare levels the strained film's.", "bare_work_function_eV": 4.91}, "fit": "6 cells of Ta(110) on 1 of V₃B₂(201), with [1-1-1] along [010], in 47.2 Å² and 90 atoms; the film is strained by +2.6% and −0.1% in the plane and −1.4% along its normal", "values": {"work_of_separation_J_per_m2": 5.54, "shortest_distance_across_A": 2.32, "contact_potential_eV": 0.31}, "standard_errors": {}, "definitions": {"work_of_separation_J_per_m2": "The energy to part the interface into two relaxed slabs, with the film still strained.", "shortest_distance_across_A": "The shortest distance between an atom of the substrate and one of the film.", "contact_potential_eV": "The film's work function less the substrate's, on the bare faces that join."}, "search": ["the learned potential PET-MAD, with D3's dispersion, relaxed 32 placings, and has a work of separation of 6.00 J/m² for this one", "V₃B₂ ends, before relaxing and in one cell of its face, in V₂B₂, V₄ at 0.6 Å, B₂ at 0.9 Å, V₂B₂ at 2.1 Å"], "other_endings": [], "bonding": "shortest distance across 2.32 Å (Ta–B, the film's atom first); contacts within 1.17 times their covalent radii and 0.7 Å of both atoms' shortest: Ta–B 14.8 per nm² at 2.32–2.73 Å, Ta–V 29.7 per nm² at 2.51–3.18 Å", "structure": {"cell_A": [[5.698, 0.0, 0.0], [0.0, 8.278, 0.0], [0.0, 0.0, 35.84]], "symbols": "B B V V V V V V B B B B V V V V V V B B B B V V V V V V B B B B V V V V V V B B B B V V V V V V B B B B V V V V V V B B Ta Ta Ta Ta Ta Ta Ta Ta Ta Ta Ta Ta Ta Ta Ta Ta Ta Ta Ta Ta Ta Ta Ta Ta Ta Ta Ta Ta Ta Ta", "substrate_atoms": 60, "positions_from_the_learned_potential_A": [[0.67, 6.33, 6.9], [2.18, 2.19, 6.9], [1.76, 4.43, 7.1], [1.09, 0.29, 7.1], [0.04, 2.61, 7.25], [2.8, 6.75, 7.25], [3.81, 0.86, 7.65], [4.74, 5.0, 7.65], [5.06, 7.21, 7.61], [3.49, 3.07, 7.6], [0.62, 4.13, 8.9], [2.23, 8.27, 8.9], [1.84, 2.25, 9.1], [1.01, 6.38, 9.1], [5.7, 0.45, 9.31], [2.85, 4.59, 9.31], [3.87, 6.92, 9.62], [4.67, 2.78, 9.62], [5.06, 5.01, 9.81], [3.48, 0.88, 9.81], [0.63, 1.96, 10.95], [2.22, 6.1, 10.95], [1.83, 0.05, 11.12], [1.02, 4.19, 11.12], [5.7, 6.54, 11.41], [2.85, 2.4, 11.41], [3.87, 4.75, 11.7], [4.68, 0.61, 11.7], [5.07, 2.83, 11.86], [3.48, 6.97, 11.86], [0.64, 8.07, 13.01], [2.22, 3.92, 13.01], [1.84, 6.14, 13.16], [1.02, 2.01, 13.18], [0.0, 4.35, 13.46], [2.85, 0.22, 13.47], [3.86, 2.56, 13.77], [4.69, 6.7, 13.74], [5.06, 0.65, 13.93], [3.48, 4.79, 13.92], [0.64, 5.88, 15.04], [2.21, 1.74, 15.1], [1.83, 3.97, 15.25], [1.03, 8.11, 15.23], [0.01, 2.17, 15.55], [2.84, 6.32, 15.49], [3.85, 0.39, 15.84], [4.7, 4.51, 15.79], [5.08, 6.78, 15.92], [3.47, 2.61, 15.99], [0.64, 3.71, 17.21], [2.22, 7.8, 17.19], [1.87, 1.77, 17.36], [0.95, 5.92, 17.23], [0.06, 8.26, 17.58], [2.83, 4.16, 17.59], [3.87, 6.41, 17.62], [4.65, 2.38, 17.79], [5.03, 4.57, 17.98], [3.58, 0.29, 18.15], [3.9, 4.32, 28.94], [2.94, 5.7, 26.77], [3.89, 4.32, 24.43], [2.92, 5.75, 22.13], [3.86, 4.33, 19.96], [4.85, 7.08, 28.94], [3.89, 0.18, 26.77], [4.84, 7.08, 24.43], [3.9, 0.18, 22.16], [4.91, 7.04, 19.85], [0.1, 1.57, 28.94], [4.84, 2.94, 26.77], [0.09, 1.56, 24.43], [4.82, 2.92, 22.18], [0.07, 1.47, 19.95], [1.05, 4.32, 28.94], [0.09, 5.7, 26.77], [1.04, 4.32, 24.43], [0.09, 5.65, 22.12], [0.98, 4.2, 19.61], [2.0, 7.08, 28.94], [1.04, 0.18, 26.77], [1.99, 7.08, 24.43], [1.06, 0.15, 22.1], [2.05, 7.12, 19.57], [2.95, 1.57, 28.94], [1.99, 2.94, 26.77], [2.94, 1.56, 24.43], [1.96, 2.98, 22.14], [2.91, 1.65, 19.93]], "relaxed_positions_A": [[0.67, 6.33, 6.9], [2.18, 2.19, 6.9], [1.76, 4.43, 7.1], [1.09, 0.29, 7.1], [0.04, 2.61, 7.25], [2.8, 6.75, 7.25], [3.81, 0.86, 7.65], [4.74, 5.0, 7.65], [5.06, 7.21, 7.61], [3.49, 3.07, 7.6], [0.62, 4.13, 8.9], [2.23, 8.27, 8.9], [1.84, 2.25, 9.1], [1.01, 6.38, 9.1], [5.7, 0.45, 9.31], [2.85, 4.59, 9.31], [3.87, 6.92, 9.62], [4.67, 2.78, 9.62], [5.06, 5.01, 9.81], [3.48, 0.88, 9.81], [0.63, 1.96, 10.95], [2.22, 6.1, 10.95], [1.83, 0.05, 11.12], [1.02, 4.19, 11.12], [5.7, 6.54, 11.41], [2.85, 2.4, 11.41], [3.87, 4.75, 11.7], [4.68, 0.61, 11.7], [5.07, 2.83, 11.86], [3.48, 6.97, 11.86], [0.63, 8.07, 13.02], [2.22, 3.92, 13.02], [1.84, 6.15, 13.17], [1.02, 2.01, 13.19], [0.0, 4.35, 13.47], [2.85, 0.22, 13.48], [3.86, 2.56, 13.77], [4.69, 6.71, 13.74], [5.06, 0.66, 13.94], [3.48, 4.79, 13.93], [0.64, 5.89, 15.06], [2.21, 1.75, 15.11], [1.83, 3.97, 15.27], [1.03, 8.12, 15.25], [0.01, 2.18, 15.57], [2.85, 6.32, 15.51], [3.86, 0.4, 15.86], [4.7, 4.51, 15.8], [5.08, 6.78, 15.93], [3.47, 2.61, 16.0], [0.63, 3.71, 17.23], [2.23, 7.8, 17.21], [1.84, 1.79, 17.38], [0.96, 5.94, 17.26], [0.06, 8.27, 17.61], [2.82, 4.17, 17.61], [3.88, 6.44, 17.66], [4.64, 2.38, 17.84], [5.02, 4.58, 18.02], [3.57, 0.32, 18.16], [3.88, 4.31, 28.98], [2.93, 5.69, 26.8], [3.87, 4.31, 24.47], [2.91, 5.72, 22.2], [3.84, 4.31, 20.0], [4.83, 7.07, 28.98], [3.88, 0.17, 26.8], [4.82, 7.07, 24.47], [3.87, 0.16, 22.2], [4.95, 6.98, 19.87], [0.08, 1.55, 28.98], [4.83, 2.93, 26.8], [0.07, 1.55, 24.47], [4.81, 2.9, 22.24], [0.05, 1.45, 19.98], [1.03, 4.31, 28.98], [0.08, 5.69, 26.8], [1.02, 4.31, 24.47], [0.08, 5.65, 22.15], [0.96, 4.2, 19.67], [1.98, 7.07, 28.98], [1.03, 0.17, 26.8], [1.97, 7.07, 24.47], [1.03, 0.14, 22.14], [2.05, 7.12, 19.61], [2.93, 1.55, 28.98], [1.98, 2.93, 26.8], [2.92, 1.55, 24.47], [1.95, 2.97, 22.2], [2.88, 1.63, 19.96]], "largest_force_eV_per_A": 0.022}, "run_times": ["structure search with the learned potential PET-MAD and D3 (90 atoms): 144 s on 16 vCPUs (AMD EPYC).", "r²SCAN+rVV10 relaxation of a slab in our DFT code, 3 runs (30 to 90 atoms): 51 to 182 s each on 16 vCPUs (AMD EPYC).", "r²SCAN+rVV10 single point of a slab in our DFT code, 3 runs (30 to 90 atoms): 41 to 150 s each on 16 vCPUs (AMD EPYC)."]}